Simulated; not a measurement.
{"material": "amorphous SiO₂/largely crystalline HfO₂ with an oxide layer of 50% Dy and 50% Sr", "family": "dipole layers between amorphous silica and largely crystalline hafnia", "design": {"dopant": "Dy", "codopant": "Sr", "share": 50}, "added_cations_1e14_per_cm2": {"Dy": 3.63, "Sr": 3.63}, "method": "Learned potentials made this structure. NEP89 quenched the two films, and PET-MAD relaxed them, and then, with every mass set to 25 u, melted the middle of the stack at 5000 K, held it at 3200 K for 4.5 ps, cooled it to 1400 K in 9 ps and then to 100 K, and relaxed it. r²SCAN in our DFT code at 500 eV (PAW, Γ point, dipole correction) then relaxed it for up to 12 steps, towards 0.12 eV/Å. Atoms tagged 0 stayed where the potentials put them, and those tagged 2 moved as one body. The undoped stacks' and crystalline oxides' values were calculated beforehand in our DFT code, with the same PAW files. A threshold shift is the vacuum step of a blank, which is the same stack with a layer of HfO₂, less this stack's. The learned potential is poor for open 4f shells, so it melted Y in place of Dy, and only the DFT relaxation tells the two apart. There Dy is trivalent, with its 4f electrons held in the core, so their levels are left out of the gap.", "check_against_measurements": "This method missed its check: for six elements, differences between mean shifts were 0.32 V off, where 0.25 was allowed and predicting no change gives 0.44. That supports a large change's direction, and not its size. The other quantities are unchecked. Measured with Dy alone, in other stacks: about −0.25 V from a 1 nm cap, of which an unknown share reached the interface (Van Elshocht et al., Journal of Vacuum Science and Technology B 27, 209, 2009). Measured with Sr alone, in other stacks: the most negative of five caps of unknown dose (Kirsch et al., Applied Physics Letters, 2008), whose shifts were 0.25 to 0.6 V in size (Sivasubramani et al., VLSI Symposium 2007).", "limits": "There is no silicon channel, gate metal or fixed charge, and the layer was put at the interface by hand. The potentials have no explicit long-range electrostatics. PET-MAD's energies favour large dipoles more than r²SCAN's do, so it probably exaggerates differences between layers. The slab's free faces can set its gap. The melt's height is fixed by an assumed volume for each oxide, which the added thickness mostly repeats.", "note": "This is one small glass. Its step scatters from glass to glass by 0.6 to 1.2 V, depending on the layer, so only the mean of many is a prediction. A state's shares are as our DFT code divides it among the atoms, and another division would give other shares.", "caution": "Some of these results are doubtful; see the notes after them.", "zero_of_the_shifts": "The blank only adds HfO₂ to HfO₂, which should shift nothing, yet its vacuum step lies 0.26 ± 0.05 V from that of the stack with no layer, for an unknown cause. So the zero of these shifts is unsure by about that much, and those from the blank were mostly more negative than the measured ones.", "threshold_shift_of_all_cells_V": {"mean": -0.905, "standard_error": 0.085, "cells": 127, "mean_from_the_stack_with_no_layer": -0.65}, "r2SCAN": {"vacuum_step_hafnia_less_silica_eV": -1.024, "slab_gap_eV": 4.211, "highest_filled_state_shares": {"O": 0.96, "Si": 0.0, "Hf": 0.04, "Dy": 0.0, "Sr": 0.0}, "lowest_empty_state_shares": {"O": 0.4, "Si": 0.0, "Hf": 0.59, "Dy": 0.0, "Sr": 0.01}, "threshold_shift_V": -0.903, "largest_force_left_eV_per_angstrom": 0.094, "dopants": {"Dy": {"effective_coordination_number": 5.6, "oxygen_bond_angstrom": 2.265, "share_of_its_oxygens_on_Si": 0.5, "share_of_its_oxygens_on_Hf": 0.61}, "Sr": {"effective_coordination_number": 5.13, "oxygen_bond_angstrom": 2.532, "share_of_its_oxygens_on_Si": 0.45, "share_of_its_oxygens_on_Hf": 0.75}}, "Si_O_Si_bridges": 40, "oxygens_on_one_Si": 16, "O_O_bonds": 0}, "structure_from_the_learned_potentials": {"cell_angstrom": [10.5, 10.5, 29.0], "elements": "O O O O Si O O Si Si Si O O Si O O O O Si Si O O O O O Si Si O Si O O O O O Si Si Si O Si Si Si Si O O O O O O Si O O O O O O O O O O Si Si Si O O Si O O Si O O O Si O O O O O Hf O O Hf O O O O Hf O O O O O O O Hf O Hf O Hf O O Hf O O Hf Hf Hf Hf O Hf Hf O O Hf O O Hf O O O O O O Hf Hf O Hf O O O O O Hf Hf Hf O O Hf O Hf O O Hf O O O O Dy Sr O Sr Sr Sr O O Dy O O O Dy Dy O O O", "tags": "101101000001100010010001011001010111111110001101100101011110111010010001211112222122122111112211122211121112211212122121211121121212222212211222111111111111111111", "positions_angstrom": [[2.646, 6.691, 10.408], [8.428, 9.501, 7.42], [1.142, 2.469, 9.682], [3.161, 8.559, 12.357], [6.46, 1.243, 5.943], [9.085, 6.32, 11.751], [7.334, 5.438, 5.66], [0.918, 10.482, 6.458], [5.293, 10.36, 8.188], [8.407, 6.592, 6.119], [3.147, 2.494, 6.026], [6.02, 4.251, 12.369], [8.182, 6.898, 12.962], [2.041, 4.934, 5.997], [6.105, 4.55, 7.91], [6.341, 0.931, 7.536], [5.271, 0.13, 9.769], [0.314, 2.493, 8.27], [7.405, 8.448, 8.115], [2.83, 9.088, 9.636], [0.814, 1.424, 7.18], [8.409, 8.034, 5.288], [5.873, 8.886, 7.727], [4.95, 5.345, 10.061], [0.693, 5.272, 6.864], [6.497, 8.325, 11.024], [6.842, 9.841, 11.682], [3.574, 0.929, 6.072], [9.287, 2.164, 8.663], [4.898, 3.005, 10.142], [3.861, 0.274, 7.547], [4.997, 8.073, 10.561], [2.281, 0.068, 5.56], [1.26, 9.252, 9.258], [6.286, 9.461, 16.223], [2.516, 7.83, 18.428], [8.772, 3.888, 10.646], [1.213, 6.504, 9.678], [8.731, 2.327, 10.22], [9.783, 4.92, 11.399], [3.395, 8.094, 10.842], [7.872, 6.982, 7.611], [10.147, 10.115, 5.509], [5.003, 0.852, 5.273], [8.757, 8.282, 13.604], [0.454, 7.944, 9.793], [0.218, 3.897, 7.529], [6.089, 0.709, 11.02], [8.523, 3.579, 16.396], [9.927, 5.966, 6.093], [1.153, 6.205, 8.092], [6.774, 7.286, 12.231], [7.592, 0.254, 5.283], [4.869, 10.033, 16.75], [3.555, 4.084, 8.037], [7.295, 1.67, 10.519], [3.447, 4.357, 12.145], [10.368, 4.266, 12.777], [0.829, 1.408, 10.904], [6.264, 4.364, 6.278], [4.815, 4.295, 11.318], [0.773, 10.474, 10.179], [0.49, 5.265, 10.402], [4.898, 4.13, 8.951], [9.713, 1.548, 11.31], [6.743, 2.852, 5.829], [3.355, 4.049, 6.411], [2.338, 9.439, 18.49], [0.94, 9.397, 7.662], [4.732, 4.597, 5.723], [8.635, 9.6, 5.811], [7.479, 8.35, 9.734], [4.508, 9.543, 21.911], [9.763, 1.385, 17.568], [3.585, 7.216, 17.391], [0.383, 3.944, 18.477], [1.114, 5.27, 17.127], [7.277, 0.797, 23.671], [1.979, 9.541, 21.705], [0.737, 2.544, 23.293], [7.276, 7.799, 23.683], [8.084, 5.736, 14.114], [7.276, 4.292, 23.677], [4.833, 4.297, 23.719], [0.627, 1.233, 16.099], [4.833, 7.791, 23.722], [4.512, 2.546, 21.906], [5.798, 0.43, 19.749], [4.679, 2.308, 17.894], [3.2, 7.315, 19.832], [8.611, 0.613, 20.056], [7.943, 5.93, 17.694], [5.982, 2.544, 23.3], [9.755, 9.543, 21.914], [2.089, 2.939, 19.362], [2.223, 2.169, 17.372], [3.877, 3.504, 16.38], [4.834, 0.796, 23.722], [7.228, 6.052, 21.722], [5.98, 9.543, 23.303], [3.73, 4.088, 20.14], [8.671, 4.34, 20.089], [9.351, 2.494, 19.303], [0.731, 6.044, 23.296], [5.43, 2.346, 19.744], [7.045, 9.429, 19.568], [8.629, 7.967, 20.02], [3.393, 7.794, 22.191], [5.976, 6.045, 23.303], [6.081, 4.716, 19.317], [5.973, 3.144, 15.859], [8.64, 7.795, 22.204], [6.325, 7.964, 15.716], [7.226, 9.545, 21.718], [4.361, 5.798, 18.902], [4.51, 6.046, 21.903], [10.089, 4.298, 23.724], [3.688, 2.526, 14.602], [2.03, 7.797, 23.669], [7.277, 2.506, 18.477], [9.756, 6.047, 21.91], [7.658, 6.17, 19.636], [3.414, 0.466, 17.692], [6.11, 7.566, 19.37], [3.396, 4.295, 22.188], [2.543, 4.866, 15.498], [0.457, 2.827, 14.979], [1.983, 2.546, 21.705], [3.39, 1.312, 19.787], [2.03, 4.291, 23.662], [6.882, 4.238, 17.365], [3.398, 0.794, 22.188], [8.644, 4.296, 22.203], [10.09, 0.795, 23.722], [9.759, 2.548, 21.91], [0.735, 9.541, 23.295], [0.613, 1.656, 19.745], [8.647, 0.795, 22.2], [2.03, 0.792, 23.659], [10.302, 5.512, 15.685], [9.275, 4.058, 14.603], [1.98, 6.05, 21.709], [10.087, 7.792, 23.727], [7.232, 2.55, 21.716], [8.111, 2.292, 14.058], [8.459, 10.486, 13.454], [0.22, 9.766, 19.707], [1.072, 7.118, 18.031], [8.785, 7.453, 15.992], [4.357, 6.771, 15.155], [3.254, 0.145, 13.481], [6.796, 10.495, 15.019], [5.247, 1.19, 12.292], [7.89, 1.435, 16.395], [5.08, 5.184, 16.958], [1.712, 1.613, 12.222], [9.682, 0.169, 15.201], [2.013, 3.605, 13.46], [5.917, 2.687, 13.737], [2.859, 4.598, 18.036], [7.377, 9.731, 17.48], [2.263, 0.092, 15.956]]}, "structure_after_r2SCAN": {"cell_angstrom": [10.5, 10.5, 29.0], "elements": "O O O O Si O O Si Si Si O O Si O O O O Si Si O O O O O Si Si O Si O O O O O Si Si Si O Si Si Si Si O O O O O O Si O O O O O O O O O O Si Si Si O O Si O O Si O O O Si O O O O O Hf O O Hf O O O O Hf O O O O O O O Hf O Hf O Hf O O Hf O O Hf Hf Hf Hf O Hf Hf O O Hf O O Hf O O O O O O Hf Hf O Hf O O O O O Hf Hf Hf O O Hf O Hf O O Hf O O O O Dy Sr O Sr Sr Sr O O Dy O O O Dy Dy O O O", "tags": "101101000001100010010001011001010111111110001101100101011110111010010001211112222122122111112211122211121112211212122121211121121212222212211222111111111111111111", "positions_angstrom": [[2.617, 6.683, 10.386], [8.428, 9.501, 7.42], [1.144, 2.455, 9.676], [3.261, 8.387, 12.423], [6.46, 1.243, 5.943], [9.025, 6.324, 11.602], [7.334, 5.438, 5.66], [0.918, 10.482, 6.458], [5.293, 10.36, 8.188], [8.407, 6.592, 6.119], [3.147, 2.494, 6.026], [6.079, 4.303, 12.306], [8.138, 6.898, 12.826], [2.041, 4.934, 5.997], [6.105, 4.55, 7.91], [6.341, 0.931, 7.536], [5.215, 0.137, 9.746], [0.314, 2.493, 8.27], [7.405, 8.448, 8.115], [2.749, 9.129, 9.758], [0.814, 1.424, 7.18], [8.409, 8.034, 5.288], [5.873, 8.886, 7.727], [4.963, 5.394, 10.01], [0.693, 5.272, 6.864], [6.446, 8.313, 10.97], [6.781, 9.816, 11.631], [3.574, 0.929, 6.072], [9.287, 2.164, 8.663], [4.875, 3.052, 10.174], [3.861, 0.274, 7.547], [4.958, 8.087, 10.462], [2.281, 0.068, 5.56], [1.204, 9.244, 9.27], [6.219, 9.476, 15.869], [2.447, 7.847, 18.097], [8.69, 3.893, 10.566], [1.185, 6.494, 9.666], [8.689, 2.325, 10.193], [9.723, 4.919, 11.29], [3.383, 8.056, 10.856], [7.872, 6.982, 7.611], [10.147, 10.115, 5.509], [5.003, 0.852, 5.273], [8.734, 8.295, 13.398], [0.412, 7.924, 9.787], [0.218, 3.897, 7.529], [6.044, 0.68, 10.988], [8.526, 3.568, 16.238], [9.927, 5.966, 6.093], [1.153, 6.205, 8.092], [6.695, 7.245, 12.145], [7.592, 0.254, 5.283], [4.805, 10.095, 16.357], [3.555, 4.084, 8.037], [7.267, 1.639, 10.514], [3.508, 4.543, 12.166], [10.334, 4.258, 12.64], [0.785, 1.388, 10.874], [6.264, 4.364, 6.278], [4.843, 4.393, 11.301], [0.632, 10.465, 10.14], [0.464, 5.23, 10.331], [4.898, 4.13, 8.951], [9.678, 1.574, 11.297], [6.743, 2.852, 5.829], [3.355, 4.049, 6.411], [2.304, 9.453, 18.209], [0.94, 9.397, 7.662], [4.732, 4.597, 5.723], [8.635, 9.6, 5.811], [7.484, 8.356, 9.725], [4.42, 9.572, 21.574], [9.705, 1.345, 17.315], [3.472, 7.212, 17.025], [0.339, 3.95, 18.182], [1.089, 5.306, 16.866], [7.189, 0.826, 23.333], [1.891, 9.57, 21.368], [0.649, 2.572, 22.956], [7.188, 7.828, 23.345], [8.057, 5.748, 13.978], [7.188, 4.321, 23.34], [4.745, 4.326, 23.382], [0.583, 1.22, 15.872], [4.745, 7.82, 23.385], [4.424, 2.574, 21.569], [5.696, 0.437, 19.361], [4.601, 2.336, 17.643], [3.144, 7.319, 19.489], [8.522, 0.629, 19.735], [7.871, 5.979, 17.378], [5.894, 2.573, 22.962], [9.667, 9.572, 21.576], [2.033, 2.934, 19.072], [2.179, 2.148, 17.105], [3.846, 3.525, 16.134], [4.746, 0.825, 23.385], [7.14, 6.081, 21.384], [5.892, 9.572, 22.966], [3.695, 4.106, 19.821], [8.607, 4.383, 19.754], [9.298, 2.528, 18.993], [0.643, 6.073, 22.958], [5.387, 2.382, 19.465], [6.96, 9.452, 19.238], [8.561, 8.007, 19.682], [3.305, 7.822, 21.853], [5.888, 6.073, 22.966], [6.031, 4.751, 19.008], [5.966, 3.09, 15.66], [8.552, 7.824, 21.867], [6.232, 7.985, 15.352], [7.138, 9.574, 21.38], [4.318, 5.836, 18.571], [4.422, 6.075, 21.566], [10.001, 4.326, 23.387], [3.669, 2.5, 14.396], [1.942, 7.826, 23.332], [7.207, 2.515, 18.216], [9.668, 6.076, 21.572], [7.607, 6.212, 19.312], [3.391, 0.473, 17.434], [6.028, 7.581, 19.044], [3.308, 4.324, 21.85], [2.478, 4.842, 15.219], [0.422, 2.849, 14.81], [1.895, 2.575, 21.368], [3.314, 1.312, 19.518], [1.942, 4.32, 23.325], [6.843, 4.256, 17.1], [3.31, 0.823, 21.851], [8.556, 4.325, 21.865], [10.002, 0.824, 23.385], [9.671, 2.576, 21.573], [0.647, 9.57, 22.957], [0.54, 1.667, 19.451], [8.559, 0.824, 21.862], [1.942, 0.821, 23.321], [10.272, 5.562, 15.448], [9.249, 4.073, 14.448], [1.892, 6.079, 21.372], [9.999, 7.821, 23.389], [7.144, 2.578, 21.378], [8.106, 2.295, 13.901], [8.5, 10.518, 13.225], [0.141, 9.788, 19.372], [0.977, 7.169, 17.748], [8.772, 7.541, 15.782], [4.262, 6.782, 14.68], [3.269, 0.1, 13.447], [6.779, 10.529, 14.709], [5.159, 1.156, 12.211], [7.83, 1.428, 16.164], [5.038, 5.201, 16.64], [1.689, 1.554, 12.175], [9.665, 0.125, 14.983], [1.997, 3.595, 13.304], [5.927, 2.65, 13.574], [2.813, 4.602, 17.74], [7.3, 9.712, 17.145], [2.198, 0.061, 15.724]]}, "notes_on_the_results": {"known_limit": "Where our DFT code holds a lanthanide's 4f shell in the core, it uses pslibrary's PAW files with an added f projector. That projector was set by agreement with VASP, so a repeat in VASP isn't wholly independent. "}, "run_times": ["melt and quench of 2 cells with the learned potential PET-MAD, 64 runs (162 atoms): 2,756 to 5,917 s each on 4 vCPUs (AMD EPYC, Intel Xeon).", "r²SCAN relaxation in our DFT code, 128 runs (162 atoms): 117 to 657 s each on 16 vCPUs (AMD EPYC, Intel Xeon).", "HSE06 single point in our DFT code, 3 runs (162 atoms): 577 to 1,061 s each on 16 vCPUs (AMD EPYC, Intel Xeon)."]}